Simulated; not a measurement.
{"formula": "K3NdSm2S6", "space_group": "C2/m", "property": "relaxed structure and formation energy", "method": {"name": "r²SCAN+rVV10", "program": "our DFT code"}, "notes": ["A learned potential took the relaxation's first steps, and DFT finished it. No distortion of lower symmetry was looked for, except any that an order of spins or orbitals brings, so the crystal may be unstable against one.", "The hull is built from a list of measured and predicted phases of these elements, in the same method. Most of those were relaxed by a learned potential and then loosely by DFT, which in a few left the potential's cell as it was.", "A label such as K1 counts that element's sites, in the structure's order.", "The formation energy is relative to bcc K, double hcp Nd, rhombohedral Sm and orthorhombic S₈.", "Our list of phases has no other structure of this formula, so none was compared.", "Nd and Sm are calculated as trivalent, with their 4f electrons held in the core, so those moments and levels are left out. Their PAW files are pslibrary's, regenerated with an added f projector that was set by agreement with VASP.", "Holding 4f in the core leaves false steps in formation energy from one lanthanide to the next. The energy above the hull mostly cancels these steps. A frozen 4f shell overstates the lanthanides' contraction. In our r²SCAN tests against measured cells, insulators' volumes were typically 2% too large with Pr or Nd and 1 to 2% too small with Dy to Tm, against 0.5% too large with Y, La or Lu. Sm's empty 4f level may really lie below the conduction band, and narrow the gap.", "The gap in r²SCAN+rVV10 is usually too narrow, unless a real 4f level lies inside it."], "structure": {"cell": {"a": 7.154, "b": 12.39, "c": 7.662, "beta": 108.14}, "sites": [["K", "2a", 0, 0, 0], ["K", "4g", 0, 0.3338, 0], ["Nd", "2d", 0, 0.5, 0.5], ["Sm", "4h", 0, 0.1667, 0.5], ["S", "4i", 0.233, 0, 0.7092], ["S", "8j", 0.2382, 0.3316, 0.7093]], "relaxed_in": "r²SCAN+rVV10", "before_relaxation": {"source": "a calculated one from the Alexandria database", "space_group": "C2/m", "cell": {"a": 7.207, "b": 12.483, "c": 7.774, "beta": 108}, "sites": [["K", "2a", 0, 0, 0], ["K", "4g", 0, 0.3335, 0], ["Nd", "2d", 0, 0.5, 0.5], ["Sm", "4h", 0, 0.1667, 0.5], ["S", "4i", 0.2324, 0, 0.7062], ["S", "8j", 0.2369, 0.3318, 0.7061]]}}, "values": {"formation_energy_eV_per_atom": -2.167, "energy_above_hull_meV_per_atom": 1, "band_gap_eV": 2.54, "gap_is_direct": false, "least_direct_gap_eV": 2.87, "density_g_per_cm3": 3.88, "volume_Å3_per_atom": 26.89, "magnetic_order_without_4f_moments": "none", "dimensions_of_bonding": 3, "is_polar": false, "nearest_neighbours_Å": {"Sm–S": 2.82, "Nd–S": 2.85, "K–S": 3.17}, "neighbours": {"K1": "6 S (2 at 3.17 and 4 at 3.20 Å) [KS₆ octahedron, angles 80 to 100°]", "K2": "6 S (2 at 3.17, 2 at 3.19 and 2 at 3.20 Å) [KS₆ octahedron, angles 80 to 100°]", "Nd": "6 S at 2.85 Å [NdS₆ octahedron, angles 86 to 94°]", "Sm": "6 S at 2.82 Å [SmS₆ octahedron, angles 86 to 94°]", "S1": "2 Sm at 2.82 Å, 1 Nd at 2.85 Å and 3 K (1 at 3.17 and 2 at 3.19 Å)", "S2": "2 Sm at 2.82 Å, 1 Nd at 2.85 Å and 3 K (1 at 3.17 and 2 at 3.20 Å)"}, "lowest_mixture_of_other_formulas": [{"formula": "KSmS2", "space_group": "R-3m", "share_of_atoms": 0.667, "formation_energy_eV_per_atom": -2.176, "structure_is_from": "the Materials Project"}, {"formula": "KNdS2", "space_group": "R-3m", "share_of_atoms": 0.333, "formation_energy_eV_per_atom": -2.15, "structure_is_from": "the Materials Project"}], "energy_above_that_mixture_meV_per_atom": 1}, "notes_on_the_results": {"notes": ["Through its 6 S, Nd shares edges with 6 Sm. Through its 6 S, Sm shares edges with 3 Nd and 3 Sm. That count leaves out K.", "No moments survive from a start with parallel spins.", "The band gap is indirect, from Γ to the zone-boundary point k = (0, 1, 0). The least direct gap lies at a point near k = (0, 0.89, 0). Here k is in the reciprocal axes of the conventional cell."], "on_the_method": {"known_error": "On compounds with a large volume per atom in our tests, it missed measured formation enthalpies by 0.06 eV per atom and volumes by 1.7% on average. Its competing phases and elements may have used any of our builds. Put on one zero, their energies agreed within 0.13 meV per atom in nine of ten, but about one magnetic run in fifty ended in another state."}}, "run_times": {"relaxation_and_ground_state": ["The learned potential PET-OMat, first guess at the structure, which DFT may not use (12 atoms): 8 s on 4 vCPUs (AMD EPYC).", "Our DFT code, r²SCAN+rVV10 single point (12 atoms, 30 k-points, spin-polarised): 39 s on 4 vCPUs (Intel Xeon).", "Our DFT code, r²SCAN+rVV10 single point (12 atoms, 135 k-points): 12 s on 16 vCPUs (Intel Xeon).", "Our DFT code, r²SCAN+rVV10 relaxation (12 atoms, 30 k-points, 5 steps): 10 s on 16 vCPUs (Intel Xeon).", "Our DFT code, r²SCAN+rVV10 single point with band energies (12 atoms, 30 k-points, bands at 77 k-points): 13 s on 16 vCPUs (Intel Xeon).", "Our DFT code, r²SCAN+rVV10 single point with band energies, 2 runs (12 atoms, 30 k-points): 21 s (bands at 18 k-points) and 25 s (bands at 27 k-points) on 4 vCPUs (Intel Xeon).", "Together these used 16 vCPU-minutes."]}}